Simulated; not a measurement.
{"formula": "HfTi4Ir", "space_group": "C2/m", "property": "magnetic ground state among collinear orders", "method": {"name": "r²SCAN", "program": "dft", "known_error": "On metals with no moment on V to Ni or in an f shell in our tests, it told rightly whether a magnet has a net moment or is an antiferromagnet in 4 of 7, gave moments to 7 of 18 that have no magnetic order, and made weak magnets' moments several times too large. Its competing phases and elements may have used any of our builds. Put on one zero, their energies agreed within 0.13 meV per atom in nine of ten, but about one magnetic run in fifty ended in another state."}, "notes": ["The moments are spins alone, and a site's is that within a sphere whose radius is about 0.4 of its atom's shortest bond.", "A label such as Ti1 counts that element's sites, in the structure's order.", "The values with spin–orbit coupling rest on a further run, with no atom moved and the spins started along c. All the others leave it out."], "caution": "Some of these results are doubtful; see the notes after them.", "structure": {"cell": {"a": 9.764, "b": 4.545, "c": 5.52, "beta": 123.05}, "sites": [["Hf", "2a", 0, 0, 0], ["Ti", "4i", 0.3008, 0, 0.6547], ["Ti", "4i", 0.3437, 0, 0.1826], ["Ir", "2c", 0, 0, 0.5]], "relaxed_in": "r²SCAN", "starting_structure": "a calculated one from the Alexandria database"}, "values": {"magnetic_order": "antiferromagnetic", "kind_of_order_is_decided_in_this_method": false, "net_moment_μB_per_formula_unit": 0.0, "site_moments_μB": {"Ti1": [0.28, -0.28], "Ti2": [0.29, -0.29]}, "with_spin_orbit": {"sizes_of_spin_moments_μB": {"Ti": 0.28}}, "without_it_on_the_same_k_points": {"sizes_of_spin_moments_μB": {"Ti": 0.28}}, "list_of_orders": [{"order": "the ground state's order (spins opposed in all of the Ti1–Ti1 pairs at 2.69 Å and all of the Ti1–Ti2 pairs at 3.09 Å)", "energy_meV_per_magnetic_atom": -2.5}, {"order": "spins opposed in all of the Ti1–Ti1 pairs at 2.69 Å and none of the Ti1–Ti2 pairs at 3.09 Å", "energy_meV_per_magnetic_atom": -1.2}, {"order": "no moments", "energy_meV_per_magnetic_atom": 0}]}, "ground_state": {"method": "r²SCAN", "program": "dft", "energy_above_hull_meV_per_atom": 19}, "notes_on_the_results": {"notes": ["By their coarse meshes of k-points, the list's energies can be several meV off.", "The magnetic order is undecided, since the lowest states are too close to rank with confidence. The values are for one of them. Spins are opposed in all of the Ti1–Ti1 pairs at 2.69 Å and in none of the Ti1–Ti2 pairs at 2.71 Å. The spins form alternating (110) layers, 1.4 to 2.6 Å apart. DFT often gives a metal weak moments that the real one lacks, so this one's may not be real.", "This is the lowest state found from 13 collinear starts. The list's distances and energies, per Ti, are from rougher runs with fewer k-points, on the structure relaxed from parallel spins. With the two compared states relaxed and with the full k-points, this state lies 3.4 meV per Ti below the state without moments."]}}